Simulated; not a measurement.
{"formula": "CrMo2Se2S4", "space_group": "R3m", "property": "phonon spectrum", "method": {"name": "harmonic phonons by finite displacements in r²SCAN+rVV10", "program": "The DFT code for the forces and phonopy 4.13 for the interpolation, with our own scripts for the force constants and sums", "known_error": "In our tests of r²SCAN on magnetic insulators, mostly with a U, the highest optical frequency at Γ, without any longitudinal shift, was typically 1% from the measured one and at worst 35% (17 crystals), and the entropy, which lacks the spins' part, up to 22% too low (4)."}, "notes": ["The force constants are from frozen waves at 12 distinct wavevectors, on a superlattice that is at least 11 Å across. The softest waves were calculated again with more k-points.", "In its magnetic state the force constants repeat in a cell 2 times the primitive one, in which modes are counted.", "The band gap in r²SCAN+rVV10 is too small for Born charges, so the LO–TO splitting is left out near Γ, and the top of each band of modes may be too low. So may the highest frequency, and any gap between the bands may be too wide or not be real.", "The modes are counted in a larger cell than the crystal's primitive one, and each wave holds several of the crystal's own. So Γ, the zone's boundary and a wave that doubles the cell are here the larger cell's, and no frequency counts as the crystal's value at one of those.", "The sums over the modes are given whether or not the crystal survives to each temperature, and leave out anharmonicity, thermal expansion and the spins' part.", "An instability between the calculated wavevectors could be missed, as could a weak one to a uniform strain.", "The Debye temperature is that of a Debye spectrum with the same mean frequency, and can lie far from the usual one, which rests on the sound waves.", "Wavevectors q are in the reciprocal axes of the conventional cell.", "The remaining notes are on the crystal's structure and ground state.", "r²SCAN+rVV10 can choose the wrong magnetic order, or give one to a crystal that really has none."], "caution": "Some of these results are doubtful; see the notes after them.", "values": {"has_imaginary_modes": false, "highest_frequency_cm-1": 467, "dispersion_in_the_larger_cell_cm-1": {"(ζ, 0, 0)": {"ζ = 0": [0, 0, 0, 22, 22, 25, 26, 41, 46, 118, 134, 140, 142, 146, 156, 158, 161, 173, 178, 189, 198, 199, 232, 234, 282, 282, 283, 283, 288, 296, 300, 303, 304, 307, 327, 332, 333, 353, 356, 356, 357, 358, 378, 379, 379, 379, 381, 381, 405, 405, 409, 412, 465, 467], "ζ = 3/4*": [71, 82, 96, 97, 114, 117, 121, 125, 129, 141, 149, 165, 168, 173, 174, 175, 178, 181, 183, 186, 187, 195, 216, 217, 289, 292, 294, 296, 303, 307, 316, 317, 319, 321, 323, 330, 333, 336, 344, 345, 357, 358, 367, 368, 371, 371, 373, 373, 397, 399, 408, 411, 418, 420], "ζ = 3/2": [117, 117, 139, 139, 144, 144, 155, 155, 157, 157, 159, 159, 172, 172, 177, 177, 189, 189, 200, 200, 232, 232, 233, 233, 292, 292, 303, 303, 304, 304, 305, 305, 317, 317, 327, 327, 331, 331, 355, 355, 355, 355, 358, 358, 359, 359, 381, 381, 381, 381, 405, 405, 405, 405]}, "(ζ, ζ, 0)": {"ζ = 0": [0, 0, 0, 22, 22, 25, 26, 41, 46, 118, 134, 140, 142, 146, 156, 158, 161, 173, 178, 189, 198, 199, 232, 234, 282, 282, 283, 283, 288, 296, 300, 303, 304, 307, 327, 332, 333, 353, 356, 356, 357, 358, 378, 379, 379, 379, 381, 381, 405, 405, 409, 412, 465, 467], "ζ = 1/6*": [83, 92, 111, 113, 124, 137, 138, 140, 141, 145, 154, 177, 180, 181, 185, 185, 185, 186, 186, 187, 187, 197, 235, 236, 281, 294, 298, 299, 301, 309, 315, 317, 317, 325, 328, 331, 336, 336, 337, 339, 351, 351, 361, 362, 370, 371, 372, 372, 392, 392, 405, 406, 406, 409], "ζ = 1/4": [121, 122, 125, 125, 132, 149, 164, 164, 167, 167, 171, 172, 183, 183, 185, 185, 185, 190, 191, 196, 215, 215, 216, 216, 281, 291, 305, 308, 308, 315, 316, 316, 318, 318, 330, 330, 334, 334, 343, 343, 344, 344, 368, 368, 369, 369, 372, 372, 373, 373, 397, 397, 399, 399]}, "(0, 0, ζ)": {"ζ = 0": [0, 0, 0, 22, 22, 25, 26, 41, 46, 118, 134, 140, 142, 146, 156, 158, 161, 173, 178, 189, 198, 199, 232, 234, 282, 282, 283, 283, 288, 296, 300, 303, 304, 307, 327, 332, 333, 353, 356, 356, 357, 358, 378, 379, 379, 379, 381, 381, 405, 405, 409, 412, 465, 467], "ζ = 3/4*": [7, 7, 13, 19, 19, 27, 27, 35, 49, 118, 134, 140, 142, 146, 156, 157, 161, 173, 177, 189, 198, 199, 232, 234, 282, 282, 283, 283, 288, 296, 300, 303, 304, 307, 327, 332, 333, 353, 356, 356, 357, 358, 378, 379, 379, 379, 381, 381, 405, 405, 409, 412, 465, 467], "ζ = 3/2": [13, 13, 14, 14, 24, 26, 28, 28, 51, 118, 134, 140, 142, 146, 156, 157, 161, 173, 177, 189, 198, 199, 232, 234, 282, 282, 283, 283, 288, 296, 300, 303, 304, 307, 327, 331, 333, 353, 356, 356, 357, 358, 378, 379, 379, 379, 381, 381, 405, 405, 409, 412, 466, 467]}}, "density_of_states": {"bin_width_cm-1": 25, "percent_of_modes": [0, 1, 2, 3, 5, 8, 9, 11, 3, 2, 0, 7, 12, 10, 12, 6, 7, 1, 1]}, "mean_frequency_cm-1": 260, "mean_frequency_by_element_cm-1": {"Cr": 263, "Mo": 241, "Se": 167, "S": 316}, "debye_temperature_of_the_mean_frequency_K": 500, "widest_gap_cm-1": 45, "branch_groups": [{"branches": 24, "range_cm-1": [0, 236], "kinetic_energy_percent": {"Se": 44, "Mo": 32, "S": 18}}, {"branches": 30, "range_cm-1": [281, 467], "kinetic_energy_percent": {"S": 65, "Cr": 15, "Mo": 15}}], "zero_point_energy_meV_per_atom": 48.4, "vibrational_free_energy_meV_per_atom": {"50 K": 48, "100 K": 46, "200 K": 35, "298 K": 14, "600 K": -88, "1000 K": -282}, "vibrational_entropy_J_per_K_mol_atoms": {"50 K": 1.6, "100 K": 6.0, "200 K": 15.9, "298 K": 24.0, "600 K": 40.1, "1000 K": 52.5}, "isochoric_heat_capacity_J_per_K_mol_atoms": {"50 K": 3.4, "100 K": 10.0, "200 K": 18.4, "298 K": 21.6, "600 K": 24.0, "1000 K": 24.6}, "isochoric_specific_heat_at_298_K_J_per_g_K": 0.366, "mean_on_site_force_constant_N_per_m": {"Cr": 234, "Mo": 404, "Se": 149, "S": 204}, "rms_displacement_along_one_axis_at_298_K_Å": {"Cr": 0.081, "Mo": 0.066, "Se": 0.086, "S": 0.077}, "rms_displacement_along_one_axis_at_0_K_Å": {"Cr": 0.04, "Mo": 0.032, "Se": 0.04, "S": 0.045}, "rms_displacement_by_axis_at_298_K_Å": {"Cr": {"c": 0.092, "perpendicular to c": 0.075}, "Mo": {"c": 0.079, "perpendicular to c": 0.059}, "Se": {"c": 0.092, "perpendicular to c": 0.083}, "S": {"c": 0.083, "perpendicular to c": 0.074}}}, "structure": {"cell": {"a": 3.203, "c": 56.737}, "sites": [["Cr", "3a", 0, 0, 0], ["Mo", "3a", 0, 0, 0.2213], ["Mo", "3a", 0, 0, 0.4454], ["Se", "3a", 0, 0, 0.3052], ["Se", "3a", 0, 0, 0.3615], ["S", "3a", 0, 0, 0.0849], ["S", "3a", 0, 0, 0.1394], ["S", "3a", 0, 0, 0.5274], ["S", "3a", 0, 0, 0.5819]], "relaxed_in": "r²SCAN+rVV10", "starting_structure": "a calculated one from the Alexandria database"}, "ground_state": {"method": "r²SCAN+rVV10", "program": "dft", "energy_above_hull_meV_per_atom": 62, "magnetic_order": "antiferromagnetic"}, "notes_on_the_results": {"notes": ["With so small a gap the electrons are smeared by 0.15 eV, as a metal's are, which can put some of them across it.", "At Γ the optical modes are at 22, 22, 25, 26, 41, 46, 118, 134, 140, 142, 146, 156, 158, 161, 173, 177, 189, 198, 199, 232, 234, 282, 282, 283, 283, 288, 296, 300, 303, 304, 307, 327, 332, 333, 353, 356, 356, 357, 358, 378, 379, 379, 379, 381, 381, 405, 405, 409, 412, 465 and 467 cm⁻¹.", "On the zone's boundary, where a wave doubles the cell, the lowest mode at each point is 13 cm⁻¹ at q = (0, 0, 3/2), 69 cm⁻¹ at q = (0, 1/4, 1/2), 69 cm⁻¹ at q = (1/4, 0, 1), 117 cm⁻¹ at q = (1/2, 0, 1/2), 117 cm⁻¹ at q = (0, 1/2, 1), 121 cm⁻¹ at q = (1/4, 1/4, 0) and 121 cm⁻¹ at q = (1/4, 1/4, 3/2). The softest has 57% of its kinetic energy on Se, 19% on Cr and 14% on Mo, and moves the atoms mostly perpendicular to c.", "The displacements are rough, since they rest on long waves that slide layers, chains or molecules past one another.", "The forces are those of its calculated antiferromagnetic order at 0 K.", "The dispersion's lines are in the reciprocal axes of the conventional cell, and run from Γ up to the wave that doubles the cell in which modes are counted, so each point also has the modes that are folded onto it. A point with * is interpolated, which is least sure for the lowest branches, and can make a real mode imaginary. The moments make some equivalent directions unlike. Each line is only one of those, and its indices don't say which. Without the LO–TO splitting, its longitudinal modes may be too low at ζ = 0, and any interpolated point is less sure.", "The remaining notes are on the crystal's structure and ground state.", "The crystal's relaxation began in space group P3m1 with 9 atoms in the primitive cell, and didn't keep that symmetry.", "Calculated moments can open a gap as narrow as this crystal's in one that is really a metal, as r²SCAN's do in TaSe₂, though a real gap may also be wider."]}, "run_times": {"this_property": ["r²SCAN+rVV10 single point, 380 runs (spin-polarised): from 1.8 min (36 atoms, 96 k-points) to 14 min (72 atoms, 96 k-points) on 16 vCPUs, summing to 33 h.", "phonopy, phonon spectrum and thermal properties from given force constants (18 atoms): 2 s on 4 vCPUs (Intel Xeon).", "phonopy, phonon density of states from given force constants (18 atoms): 2 s on 4 vCPUs (Intel Xeon).", "phonopy, phonon dispersion from given force constants (18 atoms): 2 s on 4 vCPUs (Intel Xeon).", "Together these used 527 vCPU-hours."]}}